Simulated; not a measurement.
{"formula": "RbCmPo2", "space_group": "R-3m", "property": "orbital make-up of the electronic states", "method": {"name": "r²SCAN+rVV10, with Löwdin's projections of the states", "program": "our DFT code", "known_error": "In our tests on 61 crystals, our DFT code and VASP agreed within 0.05 eV on a centre and 1 point on a share nine times in ten, but another choice of orbitals often changes a share by 10 to 60% of itself, and typically moves a centre by 0.1 eV, or by 0.3 for an early metal's d and 0.7 for a metal's p."}, "notes": ["Our DFT code projects the states on free atoms' orbitals, made orthogonal by Löwdin's method, and our own script averages over energy, so counts and shares are approximate.", "A shell's centre is the mean energy of the middle 80% of its filled states, over all its element's atoms, and its marks are the means around their 10% and 90% points. Its count includes its share of the bonds, so a formally empty shell has one too.", "Energies are from the valence-band top, and states are counted down to −12 eV, or −17 for Rb 4p, Cm 6d and Po 6p. A shell may have gaps between its marks, so its centre is a mean and needn't be a level. Weight in a distant band can pull a mark far out, and the centre too.", "In reality the 5f states of Cm are much changed by spin–orbit coupling and by correlation, which are left out, so their figures are only a rough guide.", "The shares of the highest filled and the lowest empty state are means over any states that are degenerate with them. Those within 0.3 eV can differ, since a flatter band nearby can outweigh that state.", "The rest of the states lies in shells that aren't named, such as most elements' outer s, or in no orbital, as between the atoms. Most metals' empty p shells aren't projected on, so their neighbours' counts and shares take in part of that weight.", "The d shell of Cm is wide enough to take in part of the neighbours' states, so its weight in the filled states can be too high.", "These states are calculated without spin–orbit coupling, which would split Po 6p and Rb 4p, and could mix or swap the make-up of the band edges.", "The remaining notes are on the crystal's structure and ground state.", "Nearly all the compounds of Cm and Po from which the hull is built are copies of like elements' compounds, so a missing competing phase is likelier than usual.", "The ground state's two gaps alone don't show whether spin–orbit coupling has inverted the bands.", "Without spin–orbit coupling, the gap in r²SCAN+rVV10 of a compound of Pb, Bi or Po can be far wider than the real one, as it is in PbTe and Bi₂Te₃.", "With spin–orbit coupling a gap in r²SCAN+rVV10 is usually too narrow, unless the bands are inverted, so it needn't be nearer the real one than the gap without.", "r²SCAN+rVV10 can choose the wrong magnetic order, or give one to a crystal that really has none."], "values": {"filled_shells": {"Rb 4p": {"electrons_per_atom": 6.0, "centre_eV": -11.31, "lower_mark_eV": -11.7, "upper_mark_eV": -11.2}, "Cm 6d": {"electrons_per_atom": 1.8, "centre_eV": -2.43, "lower_mark_eV": -10.2, "upper_mark_eV": -1.1}, "Cm 5f": {"electrons_per_atom": 7.1, "centre_eV": -3.45, "lower_mark_eV": -3.5, "upper_mark_eV": -3.2}, "Po 6p": {"electrons_per_atom": 4.7, "centre_eV": -1.6, "lower_mark_eV": -2.9, "upper_mark_eV": -0.7}}, "shares_within_0.3_eV_of_the_valence_band_top_percent": {"Po 6p": 85, "Cm 5f": 10, "Cm 6d": 4, "the rest": 2}, "shares_within_0.3_eV_of_the_conduction_band_bottom_percent": {"Cm 5f": 70, "Cm 6d": 23, "Po 6p": 2, "the rest": 6}, "shares_of_the_highest_filled_state_percent": {"Po 6p": 87, "Cm 5f": 12, "the rest": 1}, "shares_of_the_lowest_empty_state_percent": {"Cm 6d": 78, "Po 6p": 5, "the rest": 17}}, "structure": {"cell": {"a": 4.661, "c": 25.858}, "sites": [["Rb", "3a", 0, 0, 0], ["Cm", "3b", 0, 0, 0.5], ["Po", "6c", 0, 0, 0.2358]], "relaxed_in": "r²SCAN+rVV10", "starting_structure": "a guess, made by putting other elements into another crystal's structure, with its cell estimated from like compounds, by learned potentials and a fit to DFT's volumes"}, "ground_state": {"method": "r²SCAN+rVV10", "program": "our DFT code", "energy_above_hull_meV_per_atom": 0, "magnetic_order": "antiferromagnetic"}, "notes_on_the_results": {"notes": ["The highest energy at which Rb 4p holds most of the states is −11.02 eV, and the next band begins 7.45 eV above that."]}, "run_times": {"this_property": ["Our DFT code, r²SCAN+rVV10 single point with density of states (8 atoms, 72 k-points, 672-point k-mesh for the density of states, spin-polarised): 46 s on 16 vCPUs (Intel Xeon)."]}}